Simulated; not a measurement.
{"material": "monolayer PtTe₂ on NiTe₂", "family": "contacts to monolayer semiconductors", "design": {"channel": "1T-PtTe2", "contact": "NiTe2", "face": null}, "system": "monolayer PtTe₂ on NiTe₂", "channel": "PtTe₂", "contact": "NiTe₂", "contact_structure": "1T", "contact_face": "(0001)", "method": "One unstrained sheet on a slab of the contact, relaxed in r²SCAN+rVV10 by our DFT code, with 0.1 eV of Gaussian smearing, from a structure that the learned potential PET-MAD had chosen and relaxed. The free sheet's HSE06 band edges, with spin–orbit shifts from r²SCAN in VASP, are placed by the electrostatic potential at the sheet's innermost atoms. The values are the cells' weighted mean.", "check_against_measurements": {"summary": "Against published spectra of 18 monolayers on clean conductors (such as those of Bruix et al.), hole barriers were 0.20 eV off (root mean square, and 0.64 at worst), and the change from one channel to another 0.13 eV off, while three monolayer transistors' electron barriers (Xing et al. and Liu et al.) were 0.16 to 0.63 eV under the calculated ones. The change from one contact to another is much less sure: in those spectra it was 0.23 eV off, no better than predicting no change (0.20), and in devices, mostly of thicker flakes that were calculated as one sheet, it was 0.34 eV off against 0.42, a gain that rests on one laboratory's series, with only 5 of 14 large calculated changes measured at half their size or more. One more measured contact gave no result, as its relaxation didn't settle. A later comparison, with one spectrum each of MoSSe, WSSe, PtTe₂, phosphorene, arsenene and PbI₂ (such as that of Sakano et al.), was worse: their hole barriers were 0.38 eV off (0.73 for phosphorene), and a change of channel 0.41 eV, against 0.73 for predicting none. Beyond those, only the dichalcogenides of Mo and W, PtSe₂, InSe and GaSe were compared. The other properties, the metallic compounds and most of the other contacts weren't.", "properties": {"electron barrier": {"bar": "missed, with an error of 0.23 eV in a change of contact in spectra, against 0.20 for predicting no change, though it met the bar in devices and, over all the spectra, for a change of channel", "least_change_taken_as_resolved": "0.45 eV"}, "hole barrier": {"bar": "missed, with an error of 0.23 eV in a change of contact in spectra, against 0.20 for predicting no change, though it met the bar in devices and, over all the spectra, for a change of channel", "least_change_taken_as_resolved": "0.45 eV"}}, "failed": {"a barrier's change between two contacts, against spectra": "an error in a change of 0.23 eV, against a bar of 0.40 and 0.20 for predicting no change, though it beat that against devices"}}, "limits": "This is an ideal, clean and static contact to an undoped sheet, unlike a metal that is evaporated straight onto one. The free sheet's edges are moved rigidly, which leaves out the contact's screening of the gap and the mixing of their states. Barriers read from transistors can be far lower. Only pure Fe, Co and Ni have spin, and no charge density wave is looked for, though a contact's free top layer can relax into one. The sheet can shift one thin slab's work function by up to about 0.3 eV.", "definitions": "The electron barrier is the sheet's conduction edge less the Fermi level, and the hole barrier the Fermi level less its valence edge. The spacing is between the two facing planes of atoms. The work of separation parts the two without letting either relax.", "free_sheet": {"structure": "1T", "lattice_A": [3.959, 3.959], "ionisation_energy_eV": 4.578, "electron_affinity_eV": 3.926}, "values": {"electron_barrier_eV": 0.623, "hole_barrier_eV": 0.028, "work_function_of_slab_underside_eV": 4.665, "vacuum_level_change_on_adding_sheet_eV": -0.166, "rigid_work_of_separation_J_per_m2": 0.394, "spacing_between_outer_planes_A": 3.082}, "cells": [{"contact_thickness": "2 layers", "contact_strains": [0.0281, 0.0281], "area_A2": 13.57, "weight": 0.304, "values": {"electron_barrier_eV": 0.694, "hole_barrier_eV": -0.043, "work_function_of_slab_underside_eV": 4.661, "vacuum_level_change_on_adding_sheet_eV": -0.11, "rigid_work_of_separation_J_per_m2": 0.476, "spacing_between_outer_planes_A": 2.836}, "largest_force_eV_per_A": 0.008, "structure_from_learned_potential": {"cell_A": [[3.959, 0.0, 0.0], [-1.979, 3.428, 0.0], [0.0, 0.0, 27.601]], "symbols": ["Te", "Pt", "Te", "Te", "Ni", "Te", "Te", "Ni", "Te"], "positions_A": [[1.985, 3.459, 20.601], [1.985, 5.746, 19.171], [3.965, 4.603, 17.763], [0.003, 0.007, 14.801], [1.984, 1.147, 13.522], [0.005, 2.291, 12.266], [0.0, 0.0, 9.513], [1.979, 1.143, 8.275], [0.0, 2.286, 7.0]]}, "structure_after_dft": {"cell_A": [[3.959, 0.0, 0.0], [-1.979, 3.428, 0.0], [0.0, 0.0, 27.601]], "symbols": ["Te", "Pt", "Te", "Te", "Ni", "Te", "Te", "Ni", "Te"], "positions_A": [[1.983, 3.45, 20.447], [1.983, 5.736, 19.037], [3.962, 4.593, 17.639], [0.004, 0.012, 14.804], [1.983, 1.155, 13.527], [0.004, 2.298, 12.265], [0.0, 0.0, 9.657], [1.979, 1.143, 8.408], [0.0, 2.286, 7.136]]}}, {"contact_thickness": "2 layers", "contact_strains": [-0.0123, -0.0123], "area_A2": 162.85, "weight": 0.696, "values": {"electron_barrier_eV": 0.592, "hole_barrier_eV": 0.059, "work_function_of_slab_underside_eV": 4.666, "vacuum_level_change_on_adding_sheet_eV": -0.191, "rigid_work_of_separation_J_per_m2": 0.359, "spacing_between_outer_planes_A": 3.19}, "largest_force_eV_per_A": 0.013, "structure_from_learned_potential": {"cell_A": [[0.0, 13.713, 0.0], [-11.876, -6.856, 0.0], [0.0, 0.0, 28.366]], "symbols": ["Te", "Pt", "Te", "Te", "Pt", "Te", "Te", "Pt", "Te", "Te", "Pt", "Te", "Te", "Pt", "Te", "Te", "Pt", "Te", "Te", "Pt", "Te", "Te", "Pt", "Te", "Te", "Pt", "Te", "Te", "Pt", "Te", "Te", "Pt", "Te", "Te", "Pt", "Te", "Te", "Te", "Te", "Te", "Te", "Te", "Te", "Te", "Te", "Te", "Te", "Te", "Te", "Ni", "Ni", "Ni", "Ni", "Ni", "Ni", "Ni", "Ni", "Ni", "Ni", "Ni", "Ni", "Ni", "Te", "Te", "Te", "Te", "Te", "Te", "Te", "Te", "Te", "Te", "Te", "Te", "Te", "Te", "Te", "Te", "Te", "Te", "Te", "Te", "Te", "Te", "Te", "Te", "Te", "Te", "Ni", "Ni", "Ni", "Ni", "Ni", "Ni", "Ni", "Ni", "Ni", "Ni", "Ni", "Ni", "Ni", "Te", "Te", "Te", "Te", "Te", "Te", "Te", "Te", "Te", "Te", "Te", "Te", "Te"], "positions_A": [[-17.613, 1.524, 21.252], [-17.603, 3.825, 19.858], [-15.628, 2.674, 18.43], [-13.678, 1.512, 21.289], [-13.682, 3.816, 19.887], [-11.711, 2.652, 18.492], [-15.642, 4.974, 21.324], [-15.627, 7.267, 19.913], [-13.669, 6.111, 18.469], [-17.604, 8.419, 21.336], [-17.617, 10.686, 19.87], [-15.62, 9.536, 18.468], [-11.718, 4.948, 21.349], [-11.691, 7.227, 19.912], [-9.744, 6.086, 18.466], [-13.645, 8.381, 21.366], [-13.638, 10.65, 19.898], [-11.659, 9.492, 18.474], [-15.628, 11.814, 21.288], [-15.639, 14.088, 19.83], [-13.64, 12.904, 18.456], [-7.736, 4.961, 21.296], [-7.73, 7.234, 19.85], [-5.758, 6.096, 18.419], [-9.696, 8.357, 21.323], [-9.68, 10.644, 19.896], [-7.701, 9.531, 18.448], [-11.658, 11.782, 21.33], [-11.684, 14.074, 19.893], [-9.673, 12.939, 18.515], [-7.698, 11.806, 21.315], [-7.711, 14.113, 19.918], [-5.717, 13.003, 18.487], [-9.719, 15.234, 21.334], [-9.734, 17.525, 19.907], [-7.75, 16.4, 18.503], [0.026, 0.003, 15.277], [-0.938, 3.729, 15.251], [-3.651, 1.015, 15.255], [-6.438, -1.644, 15.192], [-9.172, -4.241, 15.227], [-1.83, 7.459, 15.226], [-4.525, 4.748, 15.25], [-7.258, 2.067, 15.15], [-10.077, -0.506, 15.13], [-2.744, 11.084, 15.253], [-5.494, 8.428, 15.269], [-8.156, 5.775, 15.236], [-10.901, 3.199, 15.179], [-1.511, 1.581, 13.931], [-2.422, 5.322, 13.882], [-5.11, 2.632, 13.872], [-7.915, -0.034, 13.821], [-10.686, -2.656, 13.867], [-3.383, 8.998, 13.882], [-6.043, 6.32, 13.879], [-8.768, 3.692, 13.838], [-11.588, 1.106, 13.835], [-4.28, -1.078, 13.886], [-7.034, -3.754, 13.864], [-9.725, 7.343, 13.897], [-0.608, 11.629, 13.9], [-2.143, -0.514, 12.584], [-2.987, 3.19, 12.565], [-5.764, 0.526, 12.539], [-8.546, -2.16, 12.526], [-11.262, -4.787, 12.575], [-3.942, 6.89, 12.528], [-6.625, 4.218, 12.527], [-9.428, 1.59, 12.515], [-0.302, 5.829, 12.534], [-4.916, 10.541, 12.532], [-7.603, 7.852, 12.532], [-10.341, 5.256, 12.55], [-1.256, 9.543, 12.542], [0.0, 0.0, 9.678], [-0.914, 3.692, 9.678], [-3.654, 1.055, 9.678], [-6.395, -1.582, 9.678], [-9.135, -4.219, 9.678], [-1.827, 7.384, 9.678], [-4.568, 4.747, 9.678], [-7.308, 2.11, 9.678], [-10.049, -0.527, 9.678], [-2.741, 11.076, 9.678], [-5.481, 8.439, 9.678], [-8.222, 5.802, 9.678], [-10.962, 3.164, 9.678], [-1.522, 1.582, 8.362], [-2.436, 5.274, 8.362], [-5.177, 2.637, 8.362], [-7.917, 0.0, 8.362], [-10.658, -2.637, 8.362], [-3.35, 8.966, 8.362], [-6.09, 6.329, 8.362], [-8.831, 3.692, 8.362], [-11.571, 1.055, 8.362], [-4.263, -1.055, 8.362], [-7.004, -3.692, 8.362], [-9.744, 7.384, 8.362], [-0.609, 11.603, 8.362], [-2.132, -0.527, 7.0], [-3.045, 3.164, 7.0], [-5.786, 0.527, 7.0], [-8.526, -2.11, 7.0], [-11.267, -4.747, 7.0], [-3.959, 6.856, 7.0], [-6.699, 4.219, 7.0], [-9.44, 1.582, 7.0], [-0.304, 5.802, 7.0], [-4.872, 10.548, 7.0], [-7.613, 7.911, 7.0], [-10.353, 5.274, 7.0], [-1.218, 9.494, 7.0]]}, "structure_after_dft": {"cell_A": [[0.0, 13.713, 0.0], [-11.876, -6.856, 0.0], [0.0, 0.0, 28.366]], "symbols": ["Te", "Pt", "Te", "Te", "Pt", "Te", "Te", "Pt", "Te", "Te", "Pt", "Te", "Te", "Pt", "Te", "Te", "Pt", "Te", "Te", "Pt", "Te", "Te", "Pt", "Te", "Te", "Pt", "Te", "Te", "Pt", "Te", "Te", "Pt", "Te", "Te", "Pt", "Te", "Te", "Te", "Te", "Te", "Te", "Te", "Te", "Te", "Te", "Te", "Te", "Te", "Te", "Ni", "Ni", "Ni", "Ni", "Ni", "Ni", "Ni", "Ni", "Ni", "Ni", "Ni", "Ni", "Ni", "Te", "Te", "Te", "Te", "Te", "Te", "Te", "Te", "Te", "Te", "Te", "Te", "Te", "Te", "Te", "Te", "Te", "Te", "Te", "Te", "Te", "Te", "Te", "Te", "Te", "Te", "Ni", "Ni", "Ni", "Ni", "Ni", "Ni", "Ni", "Ni", "Ni", "Ni", "Ni", "Ni", "Ni", "Te", "Te", "Te", "Te", "Te", "Te", "Te", "Te", "Te", "Te", "Te", "Te", "Te"], "positions_A": [[-17.59, 1.56, 21.136], [-17.579, 3.86, 19.757], [-15.608, 2.709, 18.351], [-13.65, 1.54, 21.176], [-13.657, 3.846, 19.8], [-11.697, 2.689, 18.411], [-15.62, 4.996, 21.217], [-15.603, 7.296, 19.83], [-13.645, 6.146, 18.415], [-17.589, 8.45, 21.213], [-17.594, 10.72, 19.768], [-15.594, 9.564, 18.399], [-11.685, 4.98, 21.237], [-11.667, 7.264, 19.835], [-9.727, 6.134, 18.386], [-13.627, 8.418, 21.268], [-13.62, 10.684, 19.813], [-11.645, 9.525, 18.412], [-15.615, 11.848, 21.18], [-15.614, 14.12, 19.738], [-13.621, 12.936, 18.378], [-7.71, 5.004, 21.168], [-7.704, 7.274, 19.746], [-5.728, 6.133, 18.333], [-9.663, 8.401, 21.21], [-9.657, 10.681, 19.794], [-7.68, 9.566, 18.358], [-11.639, 11.823, 21.213], [-11.659, 14.106, 19.784], [-9.651, 12.968, 18.423], [-7.674, 11.847, 21.183], [-7.684, 14.148, 19.79], [-5.68, 13.036, 18.4], [-9.686, 15.272, 21.195], [-9.709, 17.565, 19.793], [-7.722, 16.447, 18.405], [0.028, 0.0, 15.259], [-0.938, 3.745, 15.228], [-3.665, 1.023, 15.241], [-6.462, -1.644, 15.179], [-9.172, -4.238, 15.207], [-1.832, 7.468, 15.19], [-4.535, 4.756, 15.223], [-7.269, 2.055, 15.129], [-10.088, -0.498, 15.101], [-2.756, 11.082, 15.234], [-5.501, 8.43, 15.234], [-8.15, 5.766, 15.215], [-10.898, 3.19, 15.148], [-1.517, 1.586, 13.943], [-2.424, 5.324, 13.876], [-5.128, 2.633, 13.873], [-7.927, -0.031, 13.812], [-10.686, -2.648, 13.861], [-3.382, 9.003, 13.868], [-6.054, 6.321, 13.865], [-8.773, 3.683, 13.832], [-11.586, 1.105, 13.816], [-4.294, -1.068, 13.899], [-7.042, -3.739, 13.856], [-9.729, 7.344, 13.902], [-0.611, 11.624, 13.903], [-2.15, -0.512, 12.623], [-2.999, 3.186, 12.594], [-5.772, 0.528, 12.554], [-8.548, -2.155, 12.526], [-11.268, -4.786, 12.605], [-3.948, 6.89, 12.548], [-6.637, 4.219, 12.537], [-9.432, 1.588, 12.504], [-0.308, 5.823, 12.539], [-4.917, 10.551, 12.556], [-7.613, 7.862, 12.554], [-10.345, 5.258, 12.573], [-1.257, 9.544, 12.549], [0.0, 0.0, 9.778], [-0.914, 3.692, 9.778], [-3.654, 1.055, 9.778], [-6.395, -1.582, 9.778], [-9.135, -4.219, 9.778], [-1.827, 7.384, 9.778], [-4.568, 4.747, 9.778], [-7.308, 2.11, 9.778], [-10.049, -0.527, 9.778], [-2.741, 11.076, 9.778], [-5.481, 8.439, 9.778], [-8.222, 5.802, 9.778], [-10.962, 3.164, 9.778], [-1.522, 1.582, 8.474], [-2.436, 5.274, 8.474], [-5.177, 2.637, 8.474], [-7.917, 0.0, 8.474], [-10.658, -2.637, 8.474], [-3.35, 8.966, 8.474], [-6.09, 6.329, 8.474], [-8.831, 3.692, 8.474], [-11.571, 1.055, 8.474], [-4.263, -1.055, 8.474], [-7.004, -3.692, 8.474], [-9.744, 7.384, 8.474], [-0.609, 11.603, 8.474], [-2.132, -0.527, 7.126], [-3.045, 3.164, 7.126], [-5.786, 0.527, 7.126], [-8.526, -2.11, 7.126], [-11.267, -4.747, 7.126], [-3.959, 6.856, 7.126], [-6.699, 4.219, 7.126], [-9.44, 1.582, 7.126], [-0.304, 5.802, 7.126], [-4.872, 10.548, 7.126], [-7.613, 7.911, 7.126], [-10.353, 5.274, 7.126], [-1.218, 9.494, 7.126]]}}], "notes_on_the_results": {"notes": ["in the second cell, the contact's top layer has distorted, by up to 0.11 Å, as in a charge density wave that fits this cell or by the sheet's pull, while the slab's bottom was held flat, so the barriers and the step in the vacuum level include any change that this makes in the contact"]}, "run_times": ["starting structure from the learned potential PET-MAD, 2 runs (9 to 114 atoms): 15 to 26 s each on 16 vCPUs (AMD EPYC).", "r²SCAN+rVV10 relaxation in our DFT code (9 atoms): 25 s on 16 vCPUs (AMD EPYC).", "r²SCAN+rVV10 single point in our DFT code (9 atoms): 28 s on 16 vCPUs (AMD EPYC).", "r²SCAN+rVV10 single points on the whole and its two parts in our DFT code (9 atoms): 24 s on 16 vCPUs (AMD EPYC).", "r²SCAN+rVV10 relaxation in our DFT code (114 atoms): 1,774 s on 60 vCPUs (AMD EPYC).", "r²SCAN+rVV10 single point in our DFT code (114 atoms): 544 s on 60 vCPUs (AMD EPYC).", "r²SCAN+rVV10 single points on the whole and its two parts in our DFT code (114 atoms): 215 s on 60 vCPUs (AMD EPYC)."]}